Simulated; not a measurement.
{"formula": "Li2FeTiO4", "space_group": "Cc", "property": "band gap", "method": {"name": "HSE06, without phonons or spin–orbit coupling", "program": "dft", "known_error": "In our tests on 44 magnetic insulators of 3d metals, HSE06 missed the measured gap, mostly an edge of absorption, by 0.7 eV on average, and was usually too wide."}, "notes": ["Whether the gap is direct is judged in the zone of the magnetic cell, which is twice as large as the crystal's primitive cell and folds its bands.", "The remaining notes are on the crystal's structure and ground state.", "r²SCAN+U can choose the wrong magnetic order, or give one to a crystal that really has none."], "caution": "The crystal's structure or ground state is in some doubt; see the notes after the results.", "values": {"band_gap_eV": 1.48, "gap_type": "indirect", "least_direct_gap_eV": 1.52, "sizes_of_the_largest_moments_within_atomic_spheres_μB": {"Fe": 3.43}}, "structure": {"cell": {"a": 5.768, "b": 5.759, "c": 8.819, "beta": 90.1}, "sites": [["Li", "4a", 0, 0.0025, 0], ["Li", "4a", 0.2445, 0.2535, 0.2857], ["Fe", "4a", 0.0022, 0.4966, 0.5078], ["Ti", "4a", 0.2283, 0.236, 0.7433], ["O", "4a", 0.0004, 0.4984, 0.751], ["O", "4a", 0.0062, 0.0069, 0.7452], ["O", "4a", 0.2559, 0.2503, 0.5226], ["O", "4a", 0.2553, 0.2526, 0.9631]], "relaxed_in": "r²SCAN+U (U = 2.5 eV on Fe and 1.4 eV on Ti)", "starting_structure": "a calculated one from the Materials Project"}, "ground_state": {"method": "r²SCAN+U", "program": "dft", "energy_above_hull_meV_per_atom": 47, "band_gap_eV": 0.96, "magnetic_order": "antiferromagnetic"}, "notes_on_the_results": {"notes": ["The remaining notes are on the crystal's structure and ground state.", "Another structure of this formula, one from the Materials Project in space group Cm, lies 8 meV per atom below the crystal.", "The lowest calculated mixture of competing phases rests on the fitted energy of Fe, with which that metal's compounds are usually off by 0.1 eV for each of its atoms, and seldom by over 0.3. Alloys and other metal-rich compounds of Fe are left out in r²SCAN+U, and one of them might lower the mixture."]}, "run_times": {"this_property": ["HSE06 single point with band energies (32 atoms, 24 k-points, bands at 6 k-points, spin-polarised): 2.2 min on 16 vCPUs (Intel Xeon)."]}}